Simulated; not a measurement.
{"formula": "LiH2I", "space_group": "Cmcm", "property": "spin–orbit splittings at the band edges", "method": {"name": "r²SCAN with spin–orbit coupling", "program": "dft", "known_error": "In our tests on 11 semiconductors with no atom heavier than tellurium, r²SCAN's split-off energies were typically 5% under the measured ones (in Carrier and Wei, arXiv:cond-mat/0403409), while its gaps are usually too narrow, and its spin splittings have had only one test against measurement (Sakano et al., arXiv:1205.3005)."}, "notes": ["The bands, and so the gap, were made self-consistent with spin–orbit coupling, with no atom moved.", "The crystal has an inversion, which with time reversal keeps every level twofold, so no band's spins are split.", "Coordinates of k are in the reciprocal axes of the conventional cell.", "The remaining notes are on the crystal's structure and ground state.", "The gap in r²SCAN+rVV10 is typically 20 to 30% too narrow, by our tests.", "With spin–orbit coupling a gap in r²SCAN+rVV10 is usually too narrow, so it needn't be nearer the real one than the gap without."], "values": {"r²SCAN_gap_without_the_coupling_eV": 5.65, "r²SCAN_gap_with_the_coupling_eV": 5.46, "valence_top_at": "near k = (0.14, 0.01, 0)", "conduction_bottom_at": "near k = (0, 1, 0.33)", "valence_spin_splitting_meV": 0, "valence_spin_splitting_coefficient_α_eV_Å": 0, "conduction_spin_splitting_meV": 0, "conduction_spin_splitting_coefficient_α_eV_Å": 0}, "structure": {"cell": {"a": 4.666, "b": 13.619, "c": 4.976}, "sites": [["Li", "4c", 0, 0.2396, 0.25], ["H", "8f", 0, 0.4379, 0.6751], ["I", "4c", 0, 0.852, 0.25]], "relaxed_in": "r²SCAN+rVV10", "starting_structure": "a calculated one from the Alexandria database"}, "ground_state": {"method": "r²SCAN+rVV10", "program": "dft", "energy_above_hull_meV_per_atom": 22, "magnetic_order": "none"}, "notes_on_the_results": {"notes": ["Without the coupling, neither edge is a threefold level that lies clear of the other bands, so no split-off energy is given."]}, "run_times": {"this_property": ["r²SCAN single point, 2 runs (8 atoms): 6 s (75 k-points) and 9 s (240 k-points) on 4 vCPUs (Intel Xeon).", "r²SCAN single point with band energies, 3 runs (8 atoms, 75 k-points): from 6 s (bands at 45 k-points) to 18 s (bands at 94 k-points) on 4 vCPUs (Intel Xeon), summing to 37 s.", "r²SCAN+SOC single point with band energies (8 atoms, 75 k-points, with a search for the band edges over many further k-points): 11 s on 16 vCPUs (Intel Xeon).", "Together these used 6.4 vCPU-minutes."]}}